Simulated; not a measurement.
{"formula": "Tl2UI4Br2", "space_group": "C2/m", "property": "Bader charges", "method": {"name": "r²SCAN+U (U = 1 eV on uranium), with Bader's analysis of the density", "program": "our DFT code", "known_error": "In our tests on over 100 crystals, our DFT code's and VASP's mean charges of an element differed by 0.01 e in the median, and by about 0.3 e at most, in perchlorates, where our DFT code's match a calculation with all the electrons."}, "notes": ["A Bader charge is not an oxidation state: in a salt it's usually smaller, and in an alloy it also counts how the atoms share the space.", "Our own script averages the atoms' charges, and gives any maximum of the density on a bond between two like atoms of a non-metal or metalloid to those atoms.", "The values leave out spin–orbit coupling.", "The remaining notes are on the crystal's structure and ground state.", "The ground state's moments on uranium are the spins alone, without the orbital moments that spin–orbit coupling brings. The real moments on uranium, and their order, may be quite different, or they may vanish.", "In our tests on UO₂, CeO₂ and CeF₃, the gap in r²SCAN+U was about 1 to 3 eV too narrow (against the measured gaps in Chen and Kaltsoyannis, J. Phys. Chem. C 126, 11426, 2022; Lukens et al., Chemical Science, 2023; and Itoh et al., Journal of Luminescence, 2009).", "With spin–orbit coupling a gap in r²SCAN+U is usually too narrow, so it needn't be nearer the real one than the gap without.", "r²SCAN+U can choose the wrong magnetic order, or give one to a crystal that really has none."], "caution": "The crystal's structure or ground state is in some doubt; see the notes after the results.", "values": {"mean_charges_e": {"Tl": 0.7, "U": 2.1, "I": -0.57, "Br": -0.61}, "mean_basin_volumes_Å3": {"Tl": 36.9, "U": 21.2, "I": 49.9, "Br": 42.1}}, "structure": {"cell": {"a": 13.484, "b": 8.315, "c": 8.302, "beta": 125.2}, "sites": [["Tl", "4i", 0.2346, 0, 0.7128], ["U", "2a", 0, 0, 0], ["I", "8j", 0.0527, 0.2535, 0.3044], ["Br", "4i", 0.2406, 0, 0.1403]], "relaxed_in": "r²SCAN+U (U = 1 eV on uranium)", "starting_structure": "a calculated one from the Alexandria database"}, "ground_state": {"method": "r²SCAN+U", "program": "our DFT code", "energy_above_hull_meV_per_atom": 20, "magnetic_order": "ferromagnetic", "kind_of_order_is_decided_in_this_method": false}, "notes_on_the_results": {"notes": ["The remaining notes are on the crystal's structure and ground state.", "The magnetic order is undecided, since the lowest states are too close to rank with confidence. The spins lie 7.9 Å or more apart and hardly couple, so they would be paramagnetic at all but the lowest temperatures.", "The gap depends on the order: in r²SCAN+U and on the same k-points, another state, with opposed spins and no net moment, has a gap that is 0.12 eV wider."]}, "run_times": {"this_property": ["Our DFT code, r²SCAN+U single point with Bader charges (9 atoms, 128 k-points, spin-polarised): 64 s on 16 vCPUs (Intel Xeon)."]}}